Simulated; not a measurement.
{"formula": "PdGe", "space_group": "Pnma", "property": "relaxed structure and ground state", "method": {"name": "r²SCAN+D4", "program": "dft", "in_general": "The crystal is relaxed with density functional theory in a plane-wave PAW code, using r²SCAN+D4, with spin. That is r²SCAN, a meta-GGA functional, with the D4 correction for dispersion forces. DFT starts from a learned potential's guess (PET-MAD or PET-OMat) where that lies near the starting structure, and from the starting structure too where the guess goes far. A few collinear magnetic orders are tried wherever a moment survives, and the relaxation keeps the starting symmetry unless such an order lowers it. All this is at 0 K, for perfectly ordered crystals, without zero-point energy, spin–orbit coupling or a Hubbard U. D4 adds an attraction between pairs of atoms, whose strength goes by their elements, their numbers of neighbours and their estimated charges, and a term for triples. For many elements the pairs' strength can change abruptly with the number of neighbours, which put steps of up to 40 meV per atom in the energies of their measured crystals as we scaled the cells. Such steps turned up with Be, Na, Mg, K, Ca, Cr, Mn, Fe, Co, Ni, Rb, Sr, Tc, Ru, Pd, In, Sn, Cs, Ba, Eu, Re, Os, Tl and Pb, though seldom with some of them. Smaller ones, of up to about 7 meV per atom, also turned up with some of the other elements, most often Mo and W."}, "notes": ["The dispersion term of r²SCAN+D4 can change abruptly with an atom's number of neighbours. As we scaled measured crystals' cells, this put steps of up to 23 meV per atom in the energies of some with Pd. We didn't check this crystal or its elements' references for such a step. One could make its cell and energy wrong."], "structure": {"cell": {"a": 5.748, "b": 3.558, "c": 6.252}, "sites": [["Pd", "4c", 0.0037, 0.25, 0.1906], ["Ge", "4c", 0.1847, 0.25, 0.5783]], "relaxed_in": "r²SCAN+D4", "starting_structure": "a measured one from the Crystallography Open Database", "before_relaxation": {"space_group": "Pnma", "cell": {"a": 5.782, "b": 3.481, "c": 6.259}, "sites": [["Pd", "4c", 0.005, 0.25, 0.188], ["Ge", "4c", 0.19, 0.25, 0.575]]}}, "values": {"volume_Å3_per_atom": 15.98, "density_g_per_cm3": 9.3, "formation_energy_eV_per_atom": -0.432, "band_gap_eV": 0.0, "magnetic_order": "none"}, "measured": ["Measured at an unlisted temperature: a = 5.782 Å, b = 3.481 Å and c = 6.259 Å (Zeitschrift für Metallkunde 41, 358, 1950; COD 1541126). The relaxed volume is 1.5% larger. In the measured cell, the relaxed fractional coordinates put every atom within 0.04 Å of its measured place."], "notes_on_the_results": {"notes": ["Relaxed PdGe: space group Pnma, 8 atoms in the primitive cell, 15.98 Å³ per atom, 9.30 g/cm³", "Neighbours: Pd has 6 Ge at 2.49 to 2.64 Å and 4 Pd at 2.97 Å. Ge has 6 Pd at 2.49 to 2.64 Å and 2 Ge at 2.94 Å.", "Formation energy: −0.432 eV per atom, from fcc Pd (space group Fm-3m, ferromagnetic in r²SCAN+D4, unlike the real metal; the moments lower it by about 10 meV per atom) and Ge (space group Fd-3m).", "Magnetism: no moments. No lower state came from starting with parallel spins.", "Band gap (r²SCAN+D4): none, so it is a metal. The density of states at the Fermi level, averaged over about 0.1 eV, is 0.25 per eV per atom."]}, "run_times": {"this_calculation": ["r²SCAN+D4 single point, 5 runs (8 atoms): from 7 s (72 k-points, spin-polarised) to 20 s (672 k-points) on 4 vCPUs (AMD EPYC), summing to 62 s.", "r²SCAN+D4 relaxation, 2 runs (8 atoms): 6 s (320 k-points, 6 steps) and 11 s (672 k-points, 5 steps) on 16 vCPUs (AMD EPYC).", "r²SCAN+D4 single point with band energies (8 atoms, 350 k-points, bands at 292 k-points): 6 s on 16 vCPUs (AMD EPYC).", "Together these used 10 vCPU-minutes."]}}